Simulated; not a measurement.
{"material": "A free film of monoclinic (P2₁/c) HfO2 with (001) faces, 12 layers of cations thick, at its crystal's own lattice, bare", "series": ["A free film of monoclinic (P2₁/c) HfO2 with (001) faces, at its crystal's own lattice, bare. What changes is the thickness.", "A free film of a compound in the phase monoclinic (P2₁/c) with (001) faces, 12 layers of cations thick, at its crystal's own lattice, bare. What changes is the compound.", "A free film of HfO2 with faces that come from the fluorite cube's {100}, 12 layers of cations thick, at its crystal's own lattice, bare. What changes is the phase and its face."], "method": "Plane-wave PAW DFT in VASP 6.6.1, with static nuclei and a 600 eV cutoff, on a neutral periodic film of Hf24O48 with 14 Å of vacuum and a dipole correction. It was cut from the crystal's r²SCAN+rVV10 structure (indexed on a cell of 5.087, 5.183 and 5.249 Å at 90.0°, 99.3° and 90.0°), with a face of 5.087 × 5.183 Å at 90.0°. Energies are on a 2×2 k-mesh that is shifted off Γ. Levels are on a 2×2 one with Γ, which can miss a band's edge, and so are HSE06's energies, as differences from r²SCAN+rVV10's. One-shot HSE06 is HSE06's energy and levels on r²SCAN+rVV10's orbitals, without self-consistency. There is no vibrational energy, substrate or electrode. The learned potential PET-MAD, with an electrostatic term of ours, relaxed 162 arrangements of a face on 1 cut between the layers of cations, with the inside held, and then 10 whole films. It also relaxed 3 starts made from the forms that like films take at another thickness or strain, in a smaller cell or in a like compound. With steps from PET-MAD, r²SCAN+rVV10 relaxed 1 structure. No larger cell was searched, and no other phase unless this film or a like one fell into it. Every atom was free, with no symmetry. The other functionals' values are single points on that structure and on its crystal's. By our own marks, a film keeps its phase if at most a twentieth of its middle layers' bonds break, as few are new, and as vectors they lie within 0.42 Å of the crystal's on average. A bond that moves by over 1.2 Å counts as broken.", "known_errors": ["r²SCAN+rVV10's bare surface energies, as means over Wulff shapes, against 17 measured on oxides, nearly all by calorimetry on powders: 28% off on average (our mark is 25%), and 7 are too large in size; the changes between them are 79% off (mark 50%), and 37 of 49 go the right way. This missed our marks. The measurements disagree too: monoclinic ZrO2 has 3.45 J/m² by its heat of solution (Radha et al., 2009), and 1.93 by that of adsorbing water (Drazin and Castro, 2015).", "r²SCAN+rVV10's shifts of the outer atoms, against 18 from diffraction on TiO2, Al2O3, MgO and ZnO: 64% off on average (our mark is 40%), and 12 are too large in size; 16 of 18 have the right sign. This missed our marks.", "The crystals' ionisation energies in HSE06, one-shot or self-consistent, against 9 from photoemission on oxides and GaN: 7% off on average (our mark is 10%), and 3 are too large in size; the changes between them are 71% off (mark 50%), and 24 of 27 go the right way. This missed our marks.", "A search with twice the effort, from another seed, found a lower form, by over 0.02 J/m², in 0 of 40 bare films that keep their phase. The largest gain was 0.00 J/m², or 0% of their mean surface energy.", "The records give the forms so found, but a film with no such start may have missed as much.", "In PBEsol, Quantum ESPRESSO's energies for each area differ from VASP's by 1.1% on average, in 82 of our bare films.", "On average over the 348 of our bare HfO2 films that had both, one-shot HSE06 differs from self-consistent HSE06 by 0.3% in the energy for each area, +0.05 eV (+0.6%) in the ionisation energy and +0.13 eV (+2.5%) in the gap.", "Another code, our DFT code, with its own PAW files, puts the polar, antipolar and tetragonal crystals' r²SCAN+rVV10 energies over the monoclinic's within 2.1 meV per cation of VASP's, and within 3.5%."], "thickness_at_the_crystal's_density_nm": 3.11, "r²SCAN+rVV10_phase": "Of the 70 bonds that its middle has as cut, it has broken 0, and it has made 0 new. As vectors they lie 0.01 Å from the crystal's. The coordination there is 6.7. So it keeps its phase.", "energies": {"about": "The film's energy over that of its crystal, for the area of its two faces, so it's their mean.", "surface_energy_J_per_m2": {"r²SCAN+rVV10": 2.039, "r²SCAN": 1.773, "PBEsol": 1.702, "LDA": 1.984, "one-shot HSE06": 1.622, "spread_as_percent_of_the_main_value": 20}, "the_compound's_usual_phase": "monoclinic (P2₁/c)", "the_film's_energy_over_that_phase's_crystal_meV_per_cation": {"r²SCAN+rVV10": 279.6, "r²SCAN": 243.2, "PBEsol": 233.4, "LDA": 272.0, "one-shot HSE06": 222.4}}, "r²SCAN+rVV10_stress": {"about": "The film's stress beyond its crystal's, as the mean of its two faces. It's positive where a face would shrink, and x is along the cell's first axis.", "surface_stress_N_per_m": {"xx": 3.12, "yy": 4.0, "xy": 5.69}}, "levels_eV": {"the_top's_vacuum_over_the_bottom's": {"r²SCAN+rVV10": 0.0, "r²SCAN": 0.0, "PBEsol": 0.0, "LDA": 0.0}, "about_the_edges": "Against the vacuum beside each face. The film's own edges are its last filled and first empty levels, wherever in the film they lie. The crystal's edges are those of the bulk, placed by the mean potential at the middle layers' cations, so they leave out surface states and confinement.", "the_film's_own_edges": {"r²SCAN+rVV10": {"top": {"ionisation_energy": 7.39, "electron_affinity": 3.2}, "bottom": {"ionisation_energy": 7.39, "electron_affinity": 3.21}, "gap": 4.19}, "one-shot HSE06": {"top": {"ionisation_energy": 8.16, "electron_affinity": 2.77}, "bottom": {"ionisation_energy": 8.16, "electron_affinity": 2.77}, "gap": 5.39}}, "the_crystal's_edges": {"r²SCAN+rVV10": {"top": {"ionisation_energy": 7.74, "electron_affinity": 3.19}, "bottom": {"ionisation_energy": 7.74, "electron_affinity": 3.19}, "gap": 4.55}, "one-shot HSE06": {"top": {"ionisation_energy": 8.48, "electron_affinity": 2.72}, "bottom": {"ionisation_energy": 8.48, "electron_affinity": 2.72}, "gap": 5.76}}}, "r²SCAN+rVV10_structure": {"about": "Coordinations are Hoppe's effective ones, with their weighted bond lengths. An anion's charge is Bader's, with its hydrogens'. A face's anions are those down to 1.2 Å under its outer layer of cations.", "space_group_within_0.05_A": "P-1", "its_cut_leaves_two_like_faces": true, "the_crystal": {"coordination": 6.8, "bond_A": 2.125, "bader_charge_e": 2.65, "anions": ["4 O on 3 cations at 2.08 Å, -1.30 e", "4 O on 4 cations at 2.19 Å, -1.35 e"]}, "layers_of_cations_from_the_top": {"coordination": [4.9, 6.4, 6.7, 6.7, 6.7, 6.8, 6.8, 6.7, 6.7, 6.7, 6.4, 4.9], "bond_A": [2.055, 2.116, 2.122, 2.124, 2.124, 2.124, 2.124, 2.124, 2.124, 2.122, 2.116, 2.055], "bader_charge_e": [2.59, 2.65, 2.65, 2.65, 2.65, 2.65, 2.65, 2.65, 2.65, 2.65, 2.65, 2.59]}, "spacings_between_them_A": [2.627, 2.615, 2.602, 2.594, 2.591, 2.59, 2.591, 2.594, 2.602, 2.615, 2.627], "their_changes_from_the_crystal's_percent": [1.4, 1.0, 0.4, 0.2, 0.0, 0.0, 0.0, 0.2, 0.4, 1.0, 1.4], "each_face's_anions_and_any_foreign_ones_inside": {"top": ["2 O on 2 cations at 2.03 Å, -1.27 e", "1 O on 3 cations at 2.04 Å, -1.27 e", "1 O on 4 cations at 2.23 Å, -1.37 e"], "bottom": ["2 O on 2 cations at 2.03 Å, -1.27 e", "1 O on 3 cations at 2.04 Å, -1.27 e", "1 O on 4 cations at 2.23 Å, -1.37 e"]}, "cell_A": [[5.087, 0.0, 0.0], [0.0, 5.183, 0.0], [0.0, 0.0, 44.7]], "fractional_positions": {"O": "0.8703 0.7056 0.8437; 0.4197 0.1925 0.8354; 0.3507 0.6983 0.8067; 0.9597 0.2521 0.7973; 0.8855 0.7668 0.7864; 0.5076 0.3259 0.7741; 0.4091 0.8240 0.7494; 0.0465 0.2526 0.7362; 0.9529 0.7385 0.7293; 0.5938 0.1679 0.7144; 0.4864 0.6661 0.6919; 0.1309 0.2432 0.6769; 0.0330 0.7585 0.6715; 0.6806 0.3364 0.6556; 0.5665 0.8377 0.6344; 0.2152 0.2568 0.6184; 0.1155 0.7403 0.6137; 0.7659 0.1590 0.5972; 0.6480 0.6585 0.5767; 0.2987 0.2413 0.5602; 0.1985 0.7583 0.5557; 0.8500 0.3413 0.5391; 0.7305 0.8416 0.5189; 0.3821 0.2582 0.5022; 0.2816 0.7410 0.4978; 0.9332 0.1577 0.4811; 0.8139 0.6580 0.4609; 0.4653 0.2409 0.4443; 0.3651 0.7579 0.4398; 0.0158 0.3407 0.4233; 0.8980 0.8401 0.4028; 0.5484 0.2589 0.3863; 0.4488 0.7424 0.3816; 0.0974 0.1615 0.3656; 0.9834 0.6627 0.3444; 0.6309 0.2406 0.3285; 0.5331 0.7560 0.3231; 0.1776 0.3332 0.3081; 0.0701 0.8313 0.2856; 0.7111 0.2607 0.2707; 0.6175 0.7465 0.2638; 0.2548 0.1752 0.2506; 0.1565 0.6733 0.2259; 0.7785 0.2324 0.2136; 0.7043 0.7470 0.2026; 0.3132 0.3007 0.1933; 0.2444 0.8065 0.1645; 0.7938 0.2934 0.1563", "Hf": "0.1100 0.9524 0.8232; 0.6490 0.4656 0.8176; 0.1753 0.5422 0.7661; 0.7357 0.0428 0.7572; 0.2562 0.9557 0.7079; 0.8228 0.4580 0.6984; 0.3398 0.5417 0.6498; 0.9073 0.0409 0.6402; 0.4231 0.9575 0.5918; 0.9908 0.4579 0.5821; 0.5064 0.5412 0.5338; 0.0742 0.0411 0.5241; 0.5896 0.9581 0.4759; 0.1574 0.4580 0.4662; 0.6730 0.5413 0.4179; 0.2408 0.0417 0.4082; 0.7567 0.9583 0.3598; 0.3242 0.4575 0.3502; 0.8412 0.5412 0.3016; 0.4077 0.0435 0.2921; 0.9283 0.9564 0.2427; 0.4887 0.4570 0.2339; 0.0150 0.5336 0.1824; 0.5539 0.0467 0.1767"}}, "run_times": ["a crystal's r²SCAN+rVV10 relaxation in VASP, with steps from PET-MAD (12 atoms): 473 s on 16 vCPUs (AMD EPYC).", "a search of the faces with the learned potential PET-MAD, 2 runs (72 atoms): 139 to 247 s each on 16 vCPUs (AMD EPYC, Intel Xeon).", "a film's r²SCAN+rVV10 relaxation in VASP, with steps from PET-MAD (72 atoms): 2,191 s on 32 vCPUs (AMD EPYC).", "relaxations with the learned potential PET-MAD (72 atoms): 55 s on 8 vCPUs (AMD EPYC).", "a film's single points in VASP, in r²SCAN+rVV10, r²SCAN, PBEsol and the LDA, with Bader's charges by critic2 (72 atoms): 1,118 s on 32 vCPUs (AMD EPYC).", "a film's one-shot HSE06 single point in VASP, after one in r²SCAN+rVV10 (72 atoms): 1,932 s on 16 vCPUs (AMD EPYC).", "a crystal's single points in VASP, in r²SCAN+rVV10, r²SCAN, PBEsol and the LDA, with Bader's charges by critic2 (12 atoms): 188 s on 8 vCPUs (AMD EPYC).", "a crystal's one-shot HSE06 single point in VASP, after one in r²SCAN+rVV10, 2 runs (12 atoms): 135 to 137 s each on 8 vCPUs (AMD EPYC).", "a crystal's single points in VASP, in r²SCAN+rVV10, r²SCAN, PBEsol and the LDA, with Bader's charges by critic2 (12 atoms): 176 s on 16 vCPUs (AMD EPYC)."]}